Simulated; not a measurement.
{"formula": "Sc4AgIn", "space_group": "C2/m", "property": "plasma frequency and Fermi velocity", "method": {"name": "r²SCAN", "program": "The DFT code and BoltzTraP2 26.3.1", "known_error": "In our tests on 28 metals, its plasma frequencies missed the measured ones by 13% in the median and were mostly too high, most of all in the magnets Fe and FeSn, at 1.7 and 2.6 times the measured."}, "notes": ["BoltzTraP2 interpolated the bands from 1130 irreducible k-points. The sums over the Fermi surface are at 300 K, without spin–orbit coupling. The plasma frequency is Drude's, unscreened. All electrons are taken to have one mean free path λ, which isn't calculated. Correlations that make electrons heavier are left out.", "These are the figures of the magnetic order that is given, and can change much with that order.", "The remaining notes are on the crystal's structure and ground state.", "r²SCAN can give a metal moments that are too large, or that the real one lacks, and can choose the wrong order."], "caution": "The crystal's structure or ground state is in some doubt; see the notes after the results.", "structure": {"cell": {"a": 11.22, "b": 3.51, "c": 7.208, "beta": 108.6}, "sites": [["Sc", "4i", 0.3389, 0, 0.6821], ["Sc", "4i", 0.3488, 0, 0.16], ["Ag", "2a", 0, 0, 0], ["In", "2c", 0, 0, 0.5]], "relaxed_in": "r²SCAN", "starting_structure": "a calculated one from the Alexandria database"}, "values": {"plasma_frequency_eV": 3.26, "rms_fermi_velocity_1e5_m_per_s": 4.39, "resistivity_times_mean_free_path_1e-16_ohm_m2": 21.5, "lowest_plasma_frequency_eV": 2.26, "highest_plasma_frequency_eV": 4.22, "resistivity_times_mean_free_path_along_best_axis_1e-16_ohm_m2": 13.2, "resistivity_times_mean_free_path_along_worst_axis_1e-16_ohm_m2": 37.7, "spin_polarisation_of_current_percent": -18}, "ground_state": {"method": "r²SCAN", "program": "dft", "energy_above_hull_meV_per_atom": 67, "magnetic_order": "ferromagnetic"}, "notes_on_the_results": {"notes": ["The plasma frequency is 4.22 eV along b, 2.98 at 8° from c and 2.26 at 8° from the normal to the bc plane, with a root mean square of 3.26.", "The resistivity times λ is 13.2 × 10⁻¹⁶ Ω m² along b, 26.9 at 3° from the normal to the ab plane and 37.7 at 3° from a, with a harmonic mean of 21.5.", "The mean plasma frequency is 2.08 eV for the majority spin and 2.50 eV for the minority spin, which add in squares. In these sums the two spins have 0.22 and 0.25 states per eV and atom, with root-mean-square velocities of 4.07 and 4.66 × 10⁵ m/s. With one relaxation time, the current's spin polarisation is 18%, in favour of the minority spin.", "The remaining notes are on the crystal's structure and ground state.", "The crystal's relaxation moved far from the starting structure."]}, "run_times": {"this_property": ["r²SCAN single point with band energies, 6 runs (6 atoms, 784 k-points, spin-polarised): from 22 s (bands at 148 k-points) to 51 s (bands at 565 k-points) on 16 vCPUs (Intel Xeon), summing to 3.6 min.", "BoltzTraP2, band interpolation and Boltzmann transport, 3 runs (6 atoms, 10 bands): from 5 s (148 irreducible k-points) to 11 s (1,130 irreducible k-points) on 4 vCPUs (AMD EPYC), summing to 21 s.", "Together these used 59 vCPU-minutes."]}}